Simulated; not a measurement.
{"formula": "Cs2CeI4Br2", "space_group": "C2/m", "property": "band gap under pressure", "method": {"name": "r²SCAN+rVV10, from cells of slightly less and more volume with the shape and atoms relaxed, at 0 K", "program": "dft", "known_error": "In our tests of r²SCAN on nine mostly stiff crystals without moments, the gap's dE/d ln V was on average 1.0 eV from the measured one and its dE/dP 7 meV per GPa, though a soft crystal's error per GPa can be many times that."}, "notes": ["The slopes leave out spin–orbit coupling, which can change them.", "The remaining notes are on the crystal's structure and ground state.", "r²SCAN leaves the 4f electron of trivalent Ce at the Fermi level, which can make an insulator a metal. A partly filled 4f shell has several states in r²SCAN, and a calculation can end in one that is up to 0.1 eV per atom above the lowest.", "With spin–orbit coupling a gap in r²SCAN+rVV10 is usually too narrow, so it needn't be nearer the real one than the gap without."], "caution": "Some of these results are doubtful; see the notes after them.", "values": {"gap_slope_with_pressure_meV_per_GPa": 17.0, "gap_slope_with_log_volume_eV": -0.22, "least_direct_gap_slope_with_log_volume_eV": -0.22, "hydrostatic_bulk_modulus_GPa": 13.1}, "structure": {"cell": {"a": 13.933, "b": 8.29, "c": 8.487, "beta": 127.98}, "sites": [["Cs", "4i", 0.2485, 0, 0.7732], ["Ce", "2a", 0, 0, 0], ["I", "8j", 0.0229, 0.2552, 0.2756], ["Br", "4i", 0.2492, 0, 0.2106]], "relaxed_in": "r²SCAN+rVV10", "starting_structure": "a calculated one, made by putting other elements into a structure from the Materials Project or the Crystallography Open Database and relaxing it with the learned potential PET-OMat"}, "ground_state": {"method": "r²SCAN+rVV10", "program": "dft", "energy_above_hull_meV_per_atom": 7, "band_gap_eV": 0.93, "band_gap_with_spin_orbit_eV": 0.81, "magnetic_order": "none"}, "notes_on_the_results": {"notes": ["With 2% less and more volume (steps of 0.02 in ln V), and the shape and atoms relaxed, the pressure changes by +0.28 and −0.24 GPa, which is a bulk modulus of 13.1 GPa. Each 1% of volume changes a by 0.35%, b by 0.31% and c by 0.25%, and the angles too.", "The r²SCAN+rVV10 gap changes by +5 meV when squeezed and by −4 meV when stretched, so dE/d ln V is −0.22 eV and dE/dP is 17.0 meV per GPa.", "The gap stays direct, so the least direct gap has nearly the same slope.", "Its elastic constants didn't settle whether the structure is mechanically stable, and these results are for it with its symmetry kept.", "A slope of under 1 eV in the volume is within the method's error, so even its sign is unsure.", "The remaining notes are on the crystal's structure and ground state.", "At its size, the gap in r²SCAN+rVV10 is typically 20 to 40% too narrow, by our tests, and can be under half the real one.", "Its Ce comes out tetravalent, with no moment, which is doubtful in a compound without N, O, F or Cl: in our tests Ce was trivalent in all 30 such compounds that had a gap and a measured structure, though most of their formulas ask for that. So the real crystal, if it exists, may have moments on Ce, and then a narrower gap or none, whatever the method's usual error."]}, "run_times": {"this_property": ["r²SCAN+rVV10 relaxation in a fixed cell, 7 runs (9 atoms, 5×5×5 k-mesh): from 11 s (1 step) to 29 s (4 steps) on 16 vCPUs (Intel Xeon), summing to 2.4 min.", "r²SCAN+rVV10 single point with band energies, 3 runs (9 atoms, 4×4×4 k-mesh): from 10 s (bands at 47 k-points) to 13 s (bands at 33 k-points) on 16 vCPUs (Intel Xeon), summing to 36 s.", "Together these used 48 vCPU-minutes."]}}